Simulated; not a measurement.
{"formula": "Ca3SiO5", "space_group": "R3m", "property": "point defect", "of": {"defect": "Li on Ca's site", "site": ["Ca", "9b", 0.1828, 0.8172, 0.5547]}, "method": {"name": "r²SCAN supercell at one k-point, searched from several starting structures in PBEsol, corrected for its size, and set against HSE06's band edges", "program": "VASP 6.6.1, with our DFT code for the band edges and the permittivity, and pydefect 0.10.1 for the correction", "known_error": "Twenty-four acceptors' levels were 0.26 eV from measured ones on average, and mostly too deep, and localised holes were up to 0.8 eV too deep; formation energies were 0.5 eV off for Schottky and Frenkel pairs, nearly all in halides, and a like calculation of neutral oxygen vacancies was 0.8 eV off."}, "notes": ["The remaining notes are on the crystal's structure and ground state.", "The gap in r²SCAN is typically 20 to 30% too narrow, by our tests."], "caution": "Some of these results are doubtful; see the notes after them.", "structure": {"cell": {"a": 7.118, "c": 25.142}, "sites": [["Ca", "9b", 0.1505, 0.8495, 0], ["Ca", "9b", 0.1663, 0.8337, 0.7769], ["Ca", "9b", 0.1828, 0.8172, 0.5547], ["Si", "3a", 0, 0, 0.2239], ["Si", "3a", 0, 0, 0.4379], ["Si", "3a", 0, 0, 0.6587], ["O", "3a", 0, 0, 0.059], ["O", "3a", 0, 0, 0.1595], ["O", "3a", 0, 0, 0.3721], ["O", "3a", 0, 0, 0.5928], ["O", "3a", 0, 0, 0.8294], ["O", "3a", 0, 0, 0.945], ["O", "9b", 0.1239, 0.8761, 0.6815], ["O", "9b", 0.125, 0.875, 0.4599], ["O", "9b", 0.208, 0.792, 0.9109]], "relaxed_in": "r²SCAN", "starting_structure": "a calculated one from the Materials Project"}, "values": {"host_band_gap_eV": 4.82, "stable_charges": [0, -1], "further_charges_may_be_stable": true, "transition_levels": [{"charges": "0/-1", "above_valence_band_eV": 1.44, "below_conduction_band_eV": 3.39, "kind": "hole localised at the defect"}], "formation_energy_with_fermi_level_at_valence_band_top_eV": {"+1": 1.73, "0": 0.91, "-1": 2.34}, "formation_energy_with_fermi_level_in_mid_gap_eV": -0.07, "growth_for_these_energies": {"favours_the_defect": "most", "chemical_potentials_from_elements_at_0_K_eV": {"Li": -2.66, "Ca": -5.34}, "in_equilibrium_with": ["the phases into which the crystal would decompose, in its place", "O₂ gas at 1000 K and 1 bar", "solid Li₂CaSiO₄ from the Materials Project"]}, "unpaired_electrons": {"0": 1, "-1": 0}, "capture_of_a_carrier": {"charge_before": 0, "captures": "electron", "zero_phonon_line_eV": 3.39, "relaxation_energy_eV": 1.22, "mean_phonon_energy_meV": 56, "huang_rhys_factor": 21.8, "classical_barrier_to_nonradiative_capture_eV": 0.96, "emission_peak_if_radiative_eV": 2.17, "emission_width_at_300_K_eV": 0.69}}, "ground_state": {"method": "r²SCAN", "program": "our DFT code", "energy_above_hull_meV_per_atom": 52, "magnetic_order": "none"}, "notes_on_the_results": {"notes": ["The perfect crystal gains by a distortion that a defect or a carrier set off in another calculation, so it is probably unstable at 0 K, and these numbers are for the undistorted form.", "Charges from +1 to −1 were calculated, in a supercell of 108 atoms whose images lie 11.7 Å apart. There, at one mean-value k-point, away from Γ, VASP relaxed ten defect structures with PBEsol, and then, with r²SCAN, the best at each charge that the defect held. A relaxation stops, often at its first step in the second functional, once it is predicted to gain under 4 meV more in the first or 8 meV in the second, and that gain is counted. One that runs out of steps may have up to 50 meV left. The size correction (after Kumagai and Oba) uses a static permittivity of 8.9 to 10.8 by axis. Of three sites it is on the one that is lowest at a charge of −1, by 0.05 and 0.22 eV in PBEsol. Its other charges were started only there, and on another site its levels may differ.", "Aligned by the mean electrostatic potential, HSE06's valence-band top lies 0.74 eV below r²SCAN's, and its conduction-band bottom 0.28 eV above r²SCAN's, whose gap is 3.80 eV with the supercell's settings. Unless it is said below, a deep level stays put while those edges move, so its depth changes by that edge's shift.", "At the level (0/−1) the hole is localised on a pair of O that were 2.87 Å apart. Its energy is taken from the orbital that it empties, in the distorted cell with that orbital filled, since r²SCAN would spread it out, and moves with the valence-band top from r²SCAN to HSE06. It isn't known whether the defect can turn positive, since no starting structure put a second hole into the first one's distortion.", "At a charge of −1, it has 4 O at 1.93 to 2.26 Å, where Ca had 6 O at 2.34 to 2.49 Å (of which 2 O are now 2.99 to 3.13 Å away), and lies 0.5 Å off the site. At a charge of 0 the defect has the localised hole. It is shared by two O, which close from 2.87 to 2.63 Å and hold 58% and 26% of its orbital.", "These energies put the crystal 52 meV per atom above its competing phases of other formulas, so it is taken as level with them, which narrows the chemical potentials' range or fixes them.", "At a charge of 0 the defect can capture an electron from the conduction-band bottom, which frees 3.39 eV. The atoms then move, by 2.5 amu^½ Å in mass-weighted distance, and give 1.22 eV to phonons, so the emission peaks at 2.17 eV. Of that relaxation, 0.36 eV is the correction for the cell's size, mostly for the ions' polarisation beyond it. The motion and its forces are only those within the cell. By the forces that set off that motion, the phonons' mean energy is 56 meV, and so the Huang–Rhys factor is 22. That makes the band 0.61 eV wide at half its height in the cold, and 0.69 eV at 300 K. The two states' parabolas cross 0.96 eV up, which is the classical barrier to capture without light. Any error in HSE06's gap passes into these energies. Stiff modes rule the phonons' mean energy, so the Huang–Rhys factor is a lower bound. In our tests in GaN, this method's emission peaks were 0.15 to 0.9 eV too low.", "By this method a hole also traps itself in the perfect crystal, by 1.07 eV, so no more than the rest of its depth binds it to the defect.", "O₂ is taken as no richer than at 1000 K and 1 bar, and all else is at 0 K. With the Fermi level less than 2.48 eV below the conduction-band bottom its energy is below zero, so it would form until it had pushed the Fermi level back. No growth is in equilibrium with so unstable a crystal. Its own atoms' chemical potentials are on average 0.05 eV higher than those that are used, and one element's may be several times that, which would shift the formation energies, but not the levels.", "Only the nearest neighbours are listed, so longer bonds may be left out. HSE06 often makes so wide a gap too narrow, by a few tenths of an eV or, in the widest, by over 2 eV, so levels may lie further from one edge or both than is given, and one just inside the true gap may be missed. The edges' error also passes into the formation energies of charged states, and of those with a shallow or localised carrier.", "The remaining notes are on the crystal's structure and ground state.", "Another structure of this formula, one from the Materials Project in space group P-1, lies 36 meV per atom below the crystal."]}, "run_times": {"this_property": ["Our DFT code, r²SCAN single point (27 atoms, 25 k-points): 12 s on 4 vCPUs (AMD EPYC).", "Our DFT code, HSE06 single point (27 atoms, 16 k-points): 40 s on 16 vCPUs (AMD EPYC).", "Our DFT code, r²SCAN single point with band energies (27 atoms, 4×4×4 k-mesh, bands at 4 k-points): 22 s on 4 vCPUs (AMD EPYC).", "Our DFT code, r²SCAN DFPT Γ-point phonons, permittivity and Born charges with their ground state (27 atoms, 25 k-points, further k-points of its own for the field's response): 68 s on 16 vCPUs (AMD EPYC).", "pydefect, finite-size charge corrections, 16 runs: 2 to 4 s each on 4 vCPUs, summing to 40 s.", "Its runs, timed or not, include those on the perfect crystal, and any on an element, but not those behind its hull of competing phases."]}}